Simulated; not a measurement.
{"formula": "SrLa3Co", "space_group": "Cmmm", "property": "Bader charges", "method": {"name": "r²SCAN, with Bader's analysis of the density", "program": "our DFT code", "known_error": "In our tests on over 100 crystals, our DFT code's and VASP's mean charges of an element differed by 0.01 e in the median, and by about 0.3 e at most, in perchlorates, where our DFT code's match a calculation with all the electrons."}, "notes": ["Sites are numbered by element in the order of the structure's list, and are given only where an element's atoms differ by 0.05 e or more.", "A Bader charge is not an oxidation state: in a salt it's usually smaller, and in an alloy it also counts how the atoms share the space.", "Our own script averages the atoms' charges, and gives any maximum of the density on a bond between two like atoms of a non-metal or metalloid to those atoms.", "Electrons between the atoms, as in an electride, count as an atom's unless the density has a maximum there.", "The remaining notes are on the crystal's structure and ground state.", "r²SCAN puts the magnetic metals Cr, Fe and Co too low in energy beside many of their compounds, so one that has been made can seem unstable, most of all where that element is among its competing phases."], "values": {"mean_charges_e": {"Sr": 0.82, "La": 0.31, "Co": -1.75}, "charges_of_unlike_sites_e": {"La1": 0.21, "La2": 0.33, "La3": 0.39}, "mean_basin_volumes_Å3": {"Sr": 31.2, "La": 41.5, "Co": 28.1}}, "structure": {"cell": {"a": 8.303, "b": 16.151, "c": 5.484}, "sites": [["Sr", "4i", 0, 0.1232, 0], ["La", "4f", 0.25, 0.25, 0.5], ["La", "4h", 0.2802, 0, 0.5], ["La", "4i", 0, 0.3716, 0], ["Co", "4j", 0, 0.3677, 0.5]], "relaxed_in": "r²SCAN", "starting_structure": "a calculated one from the Alexandria database"}, "ground_state": {"method": "r²SCAN", "program": "our DFT code", "energy_above_hull_meV_per_atom": 101, "magnetic_order": "none"}, "run_times": {"this_property": ["Our DFT code, r²SCAN single point with Bader charges (10 atoms, 240 k-points): 64 s on 4 vCPUs (AMD EPYC)."]}}